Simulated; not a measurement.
{"title": "Electromigration barriers: the Cu adatom on CuAl(11-1)", "crystal": {"formula": "CuAl", "structure": "space group C2/m", "space group": "C2/m (12)", "r²SCAN conventional cell's edges in Å, and its angles": [11.975, 4.066, 6.854, 90.0, 124.883, 90.0]}, "face": "A bare cut whose top atoms have shifted to the lowest form that was found within its own cell. The learned potentials PET-MAD and PET-OMat searched each of this plane's 3 cuts for such forms, and DFT relaxed their lowest few. Such a form can have a whole layer shifted, or atoms exchanged. Another cut was the lowest before that search, but in deeper slabs this form lies 0.14 J/m² (about 9% of the plane's surface energy) under it in r²SCAN. The lower one is richer in Al, so their order is that for a stoichiometric bulk's chemical potentials at 300 °C, and can reverse in a bulk that is short of Al. There was no search for a wider reconstruction. It has Al outermost. Those cuts are all between whole layers. A face with only part of its top layer wasn't among them, and can be lower.", "method": "Plane-wave PAW DFT, in a periodic slab of 78 atoms, 8.4 Å thick, with its lowest layers held, about 15 Å of vacuum and a dipole correction, at the perfect crystal's lattice at 0 K, with no spin–orbit coupling or zero-point energy. The learned potential PET-MAD proposed the starting structures, and gives none of the values. Structures and vibrations are r²SCAN's, without spin, with 0.25 eV of Gaussian smearing and k-points about 0.24 Å⁻¹ apart. Energies are single points on an interpolated mesh that is twice as fine, extrapolated from 0.15 eV of smearing to none, each with a search for lower electronic and magnetic states at 0.32 Å⁻¹. PBEsol and RPBE take those structures, scaled to their own volumes of the crystal. The smooth cutoff's middle is 450 eV in r²SCAN and 360 eV in the others. The vibrations of form 2, form 3, form 4, form 5, the saddle of hop 2, the saddle of hop 3, the saddle of hop 4, the saddle of hop 5, the saddle of hop 8, the saddle of hop 11, the saddle of hop 12 and the saddle of hop 14 were run separately, in 73 minutes on an H100, and aren't among its listed runs.", "lab_check": "This method missed its lab check. The main method differed from 11 measured barriers of a metal's own adatom, on faces of Al, Cu, Ir, Rh and W, by 22% on average (9 too high), and gave no value for 1 more. Our limit for passing is 20%. Vacancies, formation energies and compounds' faces are unchecked.", "our_tests": "In r²SCAN, on pure metals, larger slabs moved 47 defects' easiest barriers on average by 5% of their mean size (0.29 eV at most, and 8 by over 10%), their formation energies by 10% (0.22 eV, and 22), and 39 activation energies by 4% (0.28 eV, and 7). Denser k-points moved barriers and activation energies by under 1% on average, and δD's prefactor by up to twofold. Compounds' faces weren't tested so. A search can miss a lower form or route. ", "about": "As this defect travels it carries 1 Cu atom with it. A migration barrier is the highest saddle of the lowest route found on which the defect advances without end, over the lowest form that has the same atoms, which needn't lie on that route. How much it carries depends on its number too, so the activation energy adds its formation energy, with atoms taken from or given to the bulk. That is an effective energy at 300 °C, with the chemical potentials that the bulk's single defects set at the exact composition. δD is its number per area in equilibrium, with its vibrations' entropy, times its diffusion coefficient and an atom's volume, on a terrace with no steps or thermal expansion. Neither δD nor the activation energy is given where it forms for under 0.15 eV in this slab, since a face with so cheap a defect wouldn't stay in this form. Rates are from classical harmonic transition-state theory, with the forms in equilibrium with each other, and are poor for barriers under about 0.15 eV. All methods use r²SCAN's vibrations of all the free atoms, in which any mode under 0.8 THz counts as that, but for a saddle's unstable one. Diffusion is that of a walk on the listed hops. A hop with no prefactor of its own takes that of r²SCAN's limiting one, and a form with no vibrations of its own takes the entropy of r²SCAN's lowest. The walk's count of parallel paths can be threefold off. The temperatures stand for a working chip, an accelerated test and the hottest step in making its wiring, at zero pressure. The current's force isn't calculated here. Lengths are in Å, volumes in Å³, charges in e and moments in μB. Bader charges are rough, and are left out where the program found their basins unstable. In r²SCAN the Cu adatom on (11-1) rests at 0 K as Cu on Al's site and Al adatom, which is 0.13 eV lower, and its barrier counts from there.", "search": {"about": "The potential tried the extra atom's hops, alone and in exchange with a neighbour. The defect could have at most two further misplaced atoms or empty sites, within about 5 Å, and no deeper than 1.6 Å. That width left out its displaced neighbours. A second search, from another seed, went on from the first. It sought no saddle over 7 eV. r²SCAN screened the likely hops by single points, and refined the lowest routes by climbing-image elastic bands.", "on the potential": {"forms": 19, "elastic bands": 285}, "in r²SCAN": {"single points": 37, "relaxations": 15, "elastic bands": 20}}, "supercell": [[11.3421, 6.1904, 0.0], [-7.6274, 6.1904, 0.0], [0.0, 0.0, 23.0]], "top layers of the clean face, in r²SCAN": {"Al": {"mean Bader charge": 0.96}, "Cu": {"mean Bader charge": -1.62}}, "forms, with energies over each method's lowest": [{"form": 1, "energy, eV": {"r²SCAN": 0.0, "PBEsol": 0.0, "RPBE": 0.0}, "in r²SCAN": {"parts": [{"part": "Cu on Al's site", "site's depth under the top": 1.1, "neighbours": {"Cu": "1 at 2.49, 1 at 2.51, 1 at 2.59, 1 at 2.62, 1 at 2.66, 1 at 2.71", "Al": "1 at 2.50, 1 at 2.54, 1 at 2.56, 1 at 2.57"}}, {"part": "Al adatom", "height over the top": -0.03, "straight beneath": "Cu, 2.5 down", "neighbours": {"Cu": "1 at 2.47, 2 at 2.50, 1 at 2.53", "Al": "1 at 2.57, 1 at 2.98"}}], "the parts' distances from each other, from an antisite's lattice site": [2.49], "structure": {"elements, in order": "Al15Cu15Al27Cu22", "positions": [[2.5605, 5.5858, 6.5], [0.5877, 2.6338, 6.7666], [3.3333, 2.1975, 7.5919], [0.0563, 5.4359, 7.8584], [3.8165, 4.7056, 8.9276], [8.8837, 5.5858, 6.5], [-0.7166, 8.8242, 6.7666], [2.029, 8.3879, 7.5919], [6.3795, 5.4359, 7.8584], [2.5122, 10.896, 8.9276], [-3.7627, 5.5858, 6.5], [5.6066, 8.8242, 6.7666], [8.3522, 8.3879, 7.5919], [-6.2669, 5.4359, 7.8584], [-2.5067, 4.7056, 8.9276], [4.6936, 4.0899, 6.6084], [-2.0768, 6.9318, 7.75], [-0.7255, 3.1257, 8.8657], [1.307, 1.6104, 8.9276], [-4.2878, 6.2855, 8.9895], [3.3893, 10.2803, 6.6084], [4.2463, 6.9318, 7.75], [5.5977, 3.1257, 8.8657], [0.0027, 7.8008, 8.9276], [2.0353, 6.2855, 8.9895], [-1.6296, 4.0899, 6.6084], [-0.7726, 0.7414, 7.75], [4.2934, 9.3161, 8.8657], [6.3259, 7.8008, 8.9276], [8.3585, 6.2855, 8.9895], [1.2548, 3.9494, 9.9884], [-2.0107, 7.1836, 10.2735], [-5.5871, 6.7569, 11.1385], [5.1184, 3.803, 11.2651], [2.63, 3.1713, 12.8001], [0.1316, 2.3345, 13.3738], [-1.3499, 6.4282, 15.1317], [-3.4685, 8.0468, 14.8343], [-0.0486, 10.1372, 9.9911], [4.3064, 7.1905, 10.2278], [0.7205, 6.7867, 11.1251], [3.8103, 9.9854, 11.31], [1.3154, 9.2709, 12.6667], [-1.1581, 8.4771, 13.3482], [9.1011, 5.5058, 13.8051], [5.0178, 6.2414, 14.8501], [2.8916, 7.9093, 14.7283], [6.266, 10.1509, 10.0027], [-0.7186, 1.0074, 10.244], [7.0717, 6.7403, 11.1381], [-1.2498, 3.794, 11.315], [-3.6775, 3.1055, 12.7591], [5.1899, 8.5165, 13.4135], [-3.5484, 5.5553, 13.8072], [0.0967, 0.0868, 14.9271], [-2.1382, 1.7723, 14.846], [0.6574, 4.8381, 14.8956], [3.3536, 2.4914, 10.146], [2.9378, 5.2129, 11.2509], [-3.3605, 7.6366, 12.2607], [3.6959, 12.3242, 12.3799], [0.7211, 4.6423, 12.4328], [-5.5176, 7.0499, 13.6941], [-1.5755, 4.0424, 14.0203], [2.0555, 8.695, 10.1454], [9.2456, 5.2126, 11.2276], [2.9991, 7.5998, 12.2345], [-1.3367, 6.1053, 12.4717], [7.0377, 4.6339, 12.6001], [0.7923, 7.0058, 13.6616], [4.7865, 4.0039, 13.774], [-2.9854, 2.4998, 10.1611], [-3.3989, 5.2262, 11.2356], [9.3137, 7.603, 12.2672], [5.0117, 6.129, 12.3579], [-5.611, 4.6544, 12.6256], [7.1274, 6.9868, 13.7076], [3.422, 10.1894, 13.8403], [2.8151, 5.5206, 13.8228]]}}}, {"form": 2, "energy, eV": {"r²SCAN": 0.13, "PBEsol": 0.19, "RPBE": 0.04}, "in r²SCAN": {"parts": [{"part": "Cu adatom", "height over the top": -0.13, "straight beneath": "Cu, 2.4 down", "neighbours": {"Cu": "1 at 2.38, 1 at 2.44, 1 at 2.48", "Al": "1 at 2.41, 1 at 2.58, 1 at 2.77"}}], "its vibrations' entropy over form 1's, in k": 0.2, "its share of these defects at 300 °C": 0.07}}, {"form": 3, "energy, eV": {"r²SCAN": 0.17, "PBEsol": 0.18, "RPBE": 0.09}, "in r²SCAN": {"parts": [{"part": "Cu on Al's site", "site's depth under the top": 0.0}, {"part": "Al adatom", "height over the top": 0.05, "straight beneath": "no atom", "neighbours": {"Cu": "1 at 2.40, 1 at 2.42, 1 at 2.46, 1 at 2.55", "Al": "1 at 2.81"}}], "the parts' distances from each other, from an antisite's lattice site": [1.96], "its vibrations' entropy over form 1's, in k": 0.4, "its share of these defects at 300 °C": 0.04}}, {"form": 4, "energy, eV": {"r²SCAN": 0.17, "PBEsol": 0.17, "RPBE": 0.14}, "in r²SCAN": {"parts": [{"part": "Cu on Al's site", "site's depth under the top": 1.5}, {"part": "Al adatom", "height over the top": -0.05, "straight beneath": "Cu, 2.5 down", "neighbours": {"Cu": "1 at 2.43, 1 at 2.47, 1 at 2.65, 1 at 2.67", "Al": "1 at 2.59, 1 at 2.70"}}], "the parts' distances from each other, from an antisite's lattice site": [2.72], "its vibrations' entropy over form 1's, in k": 0.7, "its share of these defects at 300 °C": 0.05}}, {"form": 5, "energy, eV": {"r²SCAN": 0.26, "PBEsol": 0.27, "RPBE": 0.13}, "in r²SCAN": {"parts": [{"part": "Cu adatom", "height over the top": -0.27, "straight beneath": "Al, 2.3 down", "neighbours": {"Al": "1 at 2.34, 1 at 2.47, 1 at 2.53, 1 at 2.60", "Cu": "1 at 2.53, 1 at 2.66, 1 at 2.87"}}], "its vibrations' entropy over form 1's, in k": 1.6, "its share of these defects at 300 °C": 0.02}}, {"form": 6, "energy, eV": {"r²SCAN": 0.43, "PBEsol": 0.44, "RPBE": 0.3}, "in r²SCAN": {"parts": [{"part": "Cu adatom", "height over the top": 0.62, "straight beneath": "no atom", "neighbours": {"Al": "1 at 2.41, 2 at 2.48, 1 at 2.52", "Cu": "1 at 2.49"}}], "other atoms far off any site, with that distance": [["Al", 1.71]]}}, {"form": 7, "energy, eV": {"PBEsol": 0.39, "RPBE": 0.33}, "in r²SCAN": {"parts": [{"part": "Cu adatom", "height over the top": -0.17, "straight beneath": "no atom", "neighbours": {"Al": "1 at 2.41, 1 at 2.48, 2 at 2.50, 1 at 2.53", "Cu": "1 at 2.67, 1 at 2.93, 1 at 2.98"}}], "other atoms far off any site, with that distance": [["Al", 1.79]]}}, {"form": 8, "energy, eV": {"r²SCAN": 0.49, "PBEsol": 0.55, "RPBE": 0.28}, "in r²SCAN": {"parts": [{"part": "Cu adatom", "height over the top": 0.8, "straight beneath": "no atom", "neighbours": {"Cu": "1 at 2.33", "Al": "2 at 2.47, 1 at 2.60"}}]}}, {"form": 9, "energy, eV": {"r²SCAN": 0.56, "PBEsol": 0.59, "RPBE": 0.38}, "in r²SCAN": {"parts": [{"part": "Cu adatom", "height over the top": 0.28, "straight beneath": "Al, 2.3 down", "neighbours": {"Al": "1 at 2.35, 1 at 2.41, 1 at 2.44", "Cu": "1 at 2.65, 1 at 2.84"}}]}}, {"form": 10, "energy, eV": {"r²SCAN": 0.56, "PBEsol": 0.6, "RPBE": 0.38}, "in r²SCAN": {"parts": [{"part": "Cu adatom", "straight beneath": "Al, 2.4 down", "neighbours": {"Al": "2 at 2.38, 1 at 2.43", "Cu": "1 at 2.55"}}]}}, {"form": 11, "energy, eV": {"r²SCAN": 0.57, "PBEsol": 0.62, "RPBE": 0.35}, "in r²SCAN": {"parts": [{"part": "Cu adatom", "height over the top": 0.84, "straight beneath": "no atom", "neighbours": {"Cu": "1 at 2.32", "Al": "1 at 2.46, 1 at 2.50, 1 at 2.59"}}]}}, {"form": 12, "energy, eV": {"r²SCAN": 0.6, "PBEsol": 0.64, "RPBE": 0.39}, "in r²SCAN": {"parts": [{"part": "Cu adatom", "height over the top": 0.55, "straight beneath": "no atom", "neighbours": {"Cu": "1 at 2.33", "Al": "1 at 2.49, 1 at 2.51, 1 at 2.64"}}]}}], "hops, with energies likewise": [{"hop": 1, "from form": 5, "to form": 7, "moves": ["Al goes 1.81 Å, from Al's site to off the sites"], "saddle, eV": {"r²SCAN": 0.54, "PBEsol": 0.47, "RPBE": 0.42}}, {"hop": 2, "from form": 12, "to form": 5, "moves": ["Cu goes 1.59 Å"], "saddle, eV": {"r²SCAN": 0.6, "PBEsol": 0.63, "RPBE": 0.39}, "r²SCAN Vineyard prefactor from form 1, THz": 7.2}, {"hop": 3, "from form": 8, "to form": 2, "moves": ["Cu goes 2.0 Å"], "saddle, eV": {"r²SCAN": 0.61, "PBEsol": 0.68, "RPBE": 0.4}, "r²SCAN Vineyard prefactor from form 1, THz": 5.3}, {"hop": 4, "from form": 5, "to form": 8, "moves": ["Cu goes 3.19 Å"], "saddle, eV": {"r²SCAN": 0.62, "PBEsol": 0.68, "RPBE": 0.36}, "r²SCAN Vineyard prefactor from form 1, THz": 7.4, "note": "To within 0.15 Å, its saddle is also that of hop 5, and they share its rate in the diffusion."}, {"hop": 5, "from form": 12, "to form": 8, "moves": ["Cu goes 1.99 Å"], "saddle, eV": {"r²SCAN": 0.62, "PBEsol": 0.68, "RPBE": 0.36}, "r²SCAN Vineyard prefactor from form 1, THz": 7.4, "note": "To within 0.15 Å, its saddle is also that of hop 4, and they share its rate in the diffusion."}, {"hop": 6, "from form": 10, "to form": 3, "moves": ["Cu goes 2.19 Å, from off the sites to Al's site", "Al goes 1.95 Å, from Al's site to off the sites"], "saddle, eV": {"r²SCAN": 0.6, "PBEsol": 0.61, "RPBE": 0.39}, "note": "To within 0.15 Å, its saddle is also that of hop 7, and they share its rate in the diffusion."}, {"hop": 7, "from form": 3, "to form": 9, "moves": ["Cu goes 2.12 Å, from Al's site to off the sites", "Al goes 1.86 Å, from off the sites to Al's site"], "saddle, eV": {"r²SCAN": 0.6, "PBEsol": 0.61, "RPBE": 0.39}, "note": "To within 0.15 Å, its saddle is also that of hop 6, and they share its rate in the diffusion."}, {"hop": 8, "from form": 10, "to form": 6, "moves": ["Al goes 1.63 Å, from Al's site to off the sites"], "saddle, eV": {"r²SCAN": 0.61, "PBEsol": 0.62, "RPBE": 0.44}, "r²SCAN Vineyard prefactor from form 1, THz": 18.0}, {"hop": 9, "from form": 5, "to form": 10, "moves": ["Cu goes 2.52 Å"], "saddle, eV": {"r²SCAN": 0.65, "PBEsol": 0.65, "RPBE": 0.49}, "note": "To within 0.15 Å, its saddle is also that of hop 10, and they share its rate in the diffusion."}, {"hop": 10, "from form": 5, "to form": 9, "moves": ["Cu goes 2.25 Å"], "saddle, eV": {"r²SCAN": 0.65, "PBEsol": 0.65, "RPBE": 0.49}, "note": "To within 0.15 Å, its saddle is also that of hop 9, and they share its rate in the diffusion."}, {"hop": 11, "from form": 2, "to form": 5, "moves": ["Cu goes 2.35 Å"], "saddle, eV": {"r²SCAN": 0.68, "PBEsol": 0.66, "RPBE": 0.49}, "r²SCAN Vineyard prefactor from form 1, THz": 18.0}, {"hop": 12, "from form": 11, "to form": 6, "moves": ["Cu goes 2.53 Å", "Al goes 1.62 Å, from Al's site to off the sites"], "saddle, eV": {"r²SCAN": 0.68, "PBEsol": 0.75, "RPBE": 0.43}, "r²SCAN Vineyard prefactor from form 1, THz": 9.6}, {"hop": 13, "from form": 7, "to form": 2, "moves": ["Cu goes 2.05 Å", "Al goes 1.93 Å, from off the sites to Al's site"], "saddle, eV": {"r²SCAN": 0.67, "PBEsol": 0.59, "RPBE": 0.53}, "r²SCAN Vineyard prefactor from form 1, THz": 55.0}, {"hop": 14, "from form": 2, "to form": 6, "moves": ["Cu goes 2.34 Å", "Al goes 1.85 Å, from Al's site to off the sites"], "saddle, eV": {"r²SCAN": 0.7, "PBEsol": 0.73}, "r²SCAN Vineyard prefactor from form 1, THz": 17.0}, {"hop": 15, "from form": 11, "to form": 5, "moves": ["Cu goes 2.28 Å"], "saddle, eV": {"r²SCAN": 0.76, "PBEsol": 0.8}, "r²SCAN Vineyard prefactor from form 1, THz": 7.4}], "directions": {"along [1-10]": {"note": "In r²SCAN the lowest routes run no nearer than 78° to this direction, and count by their component. To go straight that way takes a higher hop.", "the hops in one period of r²SCAN's route, each in some orientation and sense": [13, 3, 4, 1], "limiting hop": {"r²SCAN": 13, "PBEsol": 4, "RPBE": 11}, "migration barrier, eV": {"r²SCAN": 0.67, "PBEsol": 0.68, "RPBE": 0.49, "spread": "0.19 eV, or 31% of their mean size"}, "form 1 isn't on this route, whose barrier from its own lowest form is, in eV": {"r²SCAN": 0.53, "PBEsol": 0.49, "RPBE": 0.49}, "each method's limiting saddle over the plain Cu adatom on (11-1), eV": {"r²SCAN": 0.53, "PBEsol": 0.49, "RPBE": 0.44}, "activation energy, with its formation, eV": {"r²SCAN": 1.17, "PBEsol": 1.16, "RPBE": 0.94, "spread": "0.23 eV, or 21% of their mean size"}, "rates": {"r²SCAN unstable mode, i THz": 2.1, "r²SCAN Vineyard prefactor from form 1, in the fixed cell, THz": 55.0, "prefactor in a method with another limiting hop or lowest form, from r²SCAN's vibrations of those, as used, THz": {"PBEsol": 7.4, "RPBE": 18.0}, "log10 of the passages over one such saddle each way, per second, over the number of defects in the lowest form": {"100 °C": {"r²SCAN": 4.7, "PBEsol": 3.7, "RPBE": 6.7, "spread": 3.0}, "300 °C": {"r²SCAN": 7.9, "PBEsol": 6.9, "RPBE": 9.0, "spread": 2.1}, "400 °C": {"r²SCAN": 8.8, "PBEsol": 7.8, "RPBE": 9.6, "spread": 1.8}}}, "log10 of the defect's own diffusion coefficient at 300 °C, in cm²/s": {"r²SCAN": -8.2, "PBEsol": -8.6, "RPBE": -6.4}, "log10 of δD, in cm³/s": {"100 °C": {"r²SCAN": -26.6, "PBEsol": -27.0, "RPBE": -22.8, "spread": 4.2}, "300 °C": {"r²SCAN": -20.9, "PBEsol": -21.1, "RPBE": -18.4, "spread": 2.7}, "400 °C": {"r²SCAN": -19.3, "PBEsol": -19.5, "RPBE": -17.2, "spread": 2.3}}, "limiting saddle, in r²SCAN": {"moving atoms": [{"element": "Cu", "off the straight line": 0.33, "neighbours": {"Al": "1 at 2.44, 1 at 2.57, 1 at 2.61, 1 at 2.66", "Cu": "1 at 2.44, 1 at 2.75"}, "Bader charge": -0.59}, {"element": "Al", "off the straight line": 0.08, "neighbours": {"Cu": "1 at 2.38, 1 at 2.39, 1 at 2.61, 1 at 2.69, 1 at 3.02", "Al": "1 at 3.01, 1 at 3.04"}, "Bader charge": 0.97}], "structure": {"elements, in order": "Al15Cu15Al27Cu22", "positions": [[2.5605, 5.5858, 6.5], [0.5877, 2.6338, 6.7666], [3.3333, 2.1975, 7.5919], [0.0563, 5.4359, 7.8584], [3.8165, 4.7056, 8.9276], [8.8837, 5.5858, 6.5], [-0.7166, 8.8242, 6.7666], [2.029, 8.3879, 7.5919], [6.3795, 5.4359, 7.8584], [2.5122, 10.896, 8.9276], [-3.7627, 5.5858, 6.5], [5.6066, 8.8242, 6.7666], [8.3522, 8.3879, 7.5919], [-6.2669, 5.4359, 7.8584], [-2.5067, 4.7056, 8.9276], [4.6936, 4.0899, 6.6084], [-2.0768, 6.9318, 7.75], [-0.7255, 3.1257, 8.8657], [1.307, 1.6104, 8.9276], [-4.2878, 6.2855, 8.9895], [3.3893, 10.2803, 6.6084], [4.2463, 6.9318, 7.75], [5.5977, 3.1257, 8.8657], [0.0027, 7.8008, 8.9276], [2.0353, 6.2855, 8.9895], [-1.6296, 4.0899, 6.6084], [-0.7726, 0.7414, 7.75], [4.2934, 9.3161, 8.8657], [6.3259, 7.8008, 8.9276], [8.3585, 6.2855, 8.9895], [1.2578, 3.952, 9.9939], [-2.0192, 7.1832, 10.2736], [-5.5817, 6.7715, 11.1529], [5.121, 3.7865, 11.3116], [2.6203, 3.1078, 12.619], [0.1236, 2.2084, 13.085], [2.7971, 5.494, 13.87], [-0.534, 5.7699, 15.0016], [-3.7367, 8.2339, 14.9144], [-0.0604, 10.1393, 10.0018], [4.3108, 7.1903, 10.2501], [0.7324, 6.7671, 11.1063], [3.8316, 9.9799, 11.2993], [1.2803, 9.2806, 12.6441], [-1.1918, 8.3772, 13.6464], [9.0935, 5.4846, 13.8101], [5.1418, 6.3073, 14.9504], [2.9591, 8.0133, 14.8282], [6.2771, 10.1505, 10.0047], [-0.7226, 1.0144, 10.2475], [7.0571, 6.7354, 11.1442], [-1.2589, 3.8439, 11.2628], [-3.6713, 3.1387, 12.7698], [5.2108, 8.5177, 13.3841], [-3.3583, 5.6485, 13.8946], [0.0715, 0.108, 14.9264], [-2.1013, 1.7421, 14.8444], [3.3676, 2.4867, 10.1441], [2.9308, 5.241, 11.2344], [-3.3033, 7.6505, 12.3166], [3.688, 12.2624, 12.3658], [0.7042, 4.6729, 12.4755], [-5.5069, 7.0124, 13.7366], [2.0537, 8.6965, 10.1531], [9.2427, 5.2035, 11.2181], [3.0171, 7.6266, 12.2837], [-1.2977, 6.1366, 12.4458], [7.02, 4.6147, 12.645], [0.9071, 7.078, 13.6308], [4.8092, 4.0222, 13.8568], [-2.9876, 2.4946, 10.1572], [-3.4132, 5.2547, 11.2681], [9.268, 7.5842, 12.2585], [5.0041, 6.1183, 12.4018], [-5.5734, 4.6691, 12.6349], [7.1497, 6.9992, 13.7067], [3.444, 10.1992, 13.8301], [1.0951, 3.7506, 14.7023], [-1.5285, 3.9041, 13.877]]}}}, "across [1-10]": {"note": "In r²SCAN the lowest routes run no nearer than 12° to this direction, and count by their component. To go straight that way takes a higher hop.", "the hops in one period of r²SCAN's route, each in some orientation and sense": [13, 3, 4, 1], "limiting hop": {"r²SCAN": 13, "PBEsol": 4, "RPBE": 11}, "energies and rates": "the same as along [1-10]", "log10 of the defect's own diffusion coefficient at 300 °C, in cm²/s": {"r²SCAN": -7.5, "PBEsol": -8.0, "RPBE": -5.9}, "log10 of δD, in cm³/s": {"100 °C": {"r²SCAN": -25.5, "PBEsol": -26.0, "RPBE": -22.0, "spread": 4.0}, "300 °C": {"r²SCAN": -20.2, "PBEsol": -20.5, "RPBE": -17.8, "spread": 2.7}, "400 °C": {"r²SCAN": -18.7, "PBEsol": -19.0, "RPBE": -16.7, "spread": 2.3}}}}, "for reference, copper's adatom on (111), calculated alike": {"migration barrier, eV": {"r²SCAN": 0.05, "PBEsol": 0.05, "RPBE": 0.05}, "activation energy, with its formation, eV": {"r²SCAN": 0.94, "PBEsol": 0.99, "RPBE": 0.75}}, "doubts": ["Some of these results are doubtful; see the notes after them."], "notes_on_the_results": {"doubts": ["On the potential it also had a lower form that was too wide, deep or tangled to be followed.", "In r²SCAN the Al adatom on (11-1) forms for under 0.15 eV, so in equilibrium this face wouldn't stay in this form.", "In r²SCAN the Cu vacancy on (11-1) forms for under 0.15 eV, so in equilibrium this face wouldn't stay in this form."]}, "run_times": ["r²SCAN relaxation of the crystal, and its stresses in each functional, in the DFT code (10 atoms): 344 s on 16 vCPUs (AMD EPYC).", "r²SCAN relaxation of the clean face in the DFT code (26 atoms): 19 s on 16 vCPUs (AMD EPYC).", "r²SCAN relaxation (78 atoms): 42 s on 16 vCPUs (AMD EPYC).", "r²SCAN single point, with a search for lower electronic states, in the DFT code, 28 runs (78 to 79 atoms): 20 to 39 s each on one H100.", "PBEsol single point, with a search for lower electronic states, in the DFT code (78 atoms): 219 s on 16 vCPUs (Intel Xeon).", "RPBE single point, with a search for lower electronic states, in the DFT code (78 atoms): 148 s on 16 vCPUs (Intel Xeon).", "r²SCAN vibrations in the DFT code (78 atoms): 3,125 s on 16 vCPUs (AMD EPYC).", "search for forms and paths on a learned potential (79 atoms): 1,430 s on 16 vCPUs (Intel Xeon).", "r²SCAN single points on proposed structures in the DFT code, 8 runs (79 atoms): 9 to 20 s each on one H100.", "r²SCAN relaxation, 18 runs (79 atoms): 9 to 16 s each on one H100.", "r²SCAN climbing-image elastic band in the DFT code, 23 runs (79 atoms): 19 to 36 s each on one H100.", "PBEsol single point, with a search for lower electronic states, in the DFT code, 27 runs (79 atoms): 12 to 24 s each on one H100.", "RPBE single point, with a search for lower electronic states, in the DFT code, 27 runs (79 atoms): 14 to 26 s each on one H100.", "r²SCAN vibrations, for some of the atoms, in the DFT code, 12 runs (79 atoms): 77 to 107 s each on one H100.", "search for forms and paths on a learned potential (79 atoms): 1,001 s on 32 vCPUs (AMD EPYC)."]}